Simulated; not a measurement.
{"formula": "NaMnCrF6", "space_group": "P321", "property": "band gap and magnetic moments under pressure", "method": {"name": "r²SCAN+U (U = 1.7 eV on Mn and 1 eV on Cr), from cells of slightly less and more volume with the shape and atoms relaxed, at 0 K", "program": "dft", "known_error": "In our tests of r²SCAN on nine mostly stiff crystals without moments, the gap's dE/d ln V was on average 1.0 eV from the measured one and its dE/dP 7 meV per GPa, though a soft crystal's error per GPa can be many times that, and those tests say nothing of a magnet's slopes."}, "notes": ["The remaining notes are on the crystal's structure and ground state.", "In our tests on five chlorides and bromides, the gap in r²SCAN with a U was up to 1.5 eV too narrow. We have tested no fluoride, whose gap may be several eV too narrow.", "r²SCAN+U can choose the wrong magnetic order, or give one to a crystal that really has none."], "caution": "The crystal's structure or ground state is in some doubt; see the notes after the results.", "values": {"gap_slope_with_pressure_meV_per_GPa": -38.9, "gap_slope_with_log_volume_eV": 2.22, "least_direct_gap_slope_with_log_volume_eV": 2.27, "log_moment_slope_with_log_volume": 0.03, "hydrostatic_bulk_modulus_GPa": 57.0}, "structure": {"cell": {"a": 8.988, "c": 4.983}, "sites": [["Na", "3e", 0.3699, 0, 0], ["Mn", "3f", 0.7014, 0, 0.5], ["Cr", "1a", 0, 0, 0], ["Cr", "2d", "1/3", "2/3", 0.4976], ["F", "6g", 0.097, 0.2011, 0.2214], ["F", "6g", 0.1305, 0.5911, 0.2858], ["F", "6g", 0.2248, 0.4595, 0.708]], "relaxed_in": "r²SCAN+U (U = 1.7 eV on Mn and 1 eV on Cr)", "starting_structure": "a measured one from the Crystallography Open Database"}, "ground_state": {"method": "r²SCAN+U", "program": "dft", "energy_above_hull_meV_per_atom": 0, "band_gap_eV": 3.51, "magnetic_order": "ferrimagnetic", "kind_of_order_is_decided_in_this_method": false}, "notes_on_the_results": {"notes": ["With 2% less and more volume (steps of 0.02 in ln V), and the shape and atoms relaxed, in the same magnetic order, the pressure changes by +1.19 and −1.09 GPa, which is a bulk modulus of 57.0 GPa. Each 1% of volume changes a by 0.19% and c by 0.62%.", "The r²SCAN+U gap changes by −46 meV when squeezed and by +43 meV when stretched, so dE/d ln V is 2.22 eV and dE/dP is −38.9 meV per GPa.", "The least direct gap changes by −46 meV when squeezed and by +45 meV when stretched, so its dE/d ln V is 2.27 eV and its dE/dP is −39.9 meV per GPa.", "The integral of the spin density's size, which is 0.89 μB per atom, changes by −0.06% when squeezed and by +0.06% when stretched, so d ln m/d ln V is 0.03. The net moment doesn't change.", "The remaining notes are on the crystal's structure and ground state.", "The magnetic order is undecided, since the lowest states are too close to rank with confidence.", "The gap depends on the order: in r²SCAN+U and on the same k-points, another state, with opposed spins and no net moment, has a gap that is 0.10 eV wider."]}, "run_times": {"this_property": ["r²SCAN+U relaxation in a fixed cell, 5 runs (27 atoms, 144 k-points, spin-polarised): from 36 s (3 steps) to 63 s (4 steps) on 16 vCPUs (AMD EPYC), summing to 4.0 min.", "r²SCAN+U single point with band energies, 3 runs (27 atoms, 144 k-points, bands at 18 k-points, spin-polarised): 31 to 34 s each on 16 vCPUs (AMD EPYC), summing to 98 s.", "Together these used 91 vCPU-minutes."]}}